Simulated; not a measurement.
{"formula": "BaNiCuP2", "space_group": "I-4m2", "property": "electric field gradients and quadrupole couplings", "method": {"name": "r²SCAN", "program": "our DFT code", "known_error": "In our tests on 74 crystals, 83 quadrupole couplings of various elements lay typically 10% from the measured ones, and within 25% four times in five, though small ones can be far off."}, "notes": ["The gradients are for atoms at rest. Vzz is the tensor's principal value of largest size. A coupling is the size of eQVzz/h, for the isotope's tabulated quadrupole moment Q (Stone, IAEA, INDC(NDS)-0833, 2021).", "The gradient at Ni is less sure than the known error says. In our repeats of gradients over 0.3 × 10²¹ V/m² that passed our other checks, our DFT code's and VASP's sizes differed by over a quarter at 17 of 48 sites of Ni and 12 of 44 of Ir, against 4% of all others."], "caution": "Some of these results are doubtful; see the notes after them.", "values": {"sites": {"Ba": {"Vzz_1e21_V_per_m2": -4.04, "asymmetry": 0.0, "isotope": "137Ba", "quadrupole_coupling_size_MHz": 23.1, "highest_NQR_line_MHz": 11.5}, "Ni": {"Vzz_1e21_V_per_m2": 1.19, "asymmetry": 0.0, "isotope": "61Ni", "quadrupole_coupling_size_MHz": 4.65, "highest_NQR_line_MHz": 2.32}, "Cu": {"Vzz_1e21_V_per_m2": 1.14, "asymmetry": 0.0, "Vzz_axis": "along c", "isotope": "63Cu", "quadrupole_coupling_size_MHz": 6.08, "highest_NQR_line_MHz": 3.04}, "P": {"Vzz_1e21_V_per_m2": -1.19, "asymmetry": 0.98}}}, "structure": {"cell": {"a": 3.976, "c": 11.908}, "sites": [["Ba", "2a", 0, 0, 0], ["Ni", "2c", 0, 0.5, 0.25], ["Cu", "2d", 0, 0.5, 0.75], ["P", "4e", 0, 0, 0.3443]], "relaxed_in": "r²SCAN", "starting_structure": "a calculated one from the Alexandria database"}, "ground_state": {"method": "r²SCAN", "program": "our DFT code", "energy_above_hull_meV_per_atom": 35, "magnetic_order": "none"}, "notes_on_the_results": {"notes": ["By Löwdin's projections, Cu's d orbitals hold 9.65 electrons, and dxy + dx²−y² − (dxz + dyz)/2 − dz² is −0.03, with z along the axis of Vzz. These counts move charge from anions to cations, so they compare only between sites with like neighbours, and to about 0.03 electron. A positive imbalance makes Vzz more positive, but uneven p orbitals, which aren't counted, often outweigh it.", "At Ba, Ni and P, a coarser mesh of k-points may change the gradient by up to a quarter, or by 0.04 × 10²¹ V/m² where it is small.", "Where the asymmetry is near 1, Vzz's sign and axis say little."]}, "run_times": {"this_property": ["Our DFT code, r²SCAN single point with electric field gradients, 2 runs (5 atoms): 28 s (2,048 k-points) and 58 s (4,608 k-points) on 4 vCPUs (AMD EPYC).", "Our DFT code, r²SCAN single point (5 atoms, 972 k-points): 25 s on 4 vCPUs (AMD EPYC).", "Together these used 7.4 vCPU-minutes."]}}